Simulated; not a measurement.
{"formula": "Ba2ZnF6", "space_group": "I4/mmm", "property": "surface energy and band edges", "of": {"face": "(1 1 6)", "termination": "F, with half a plane of F at 0.45 Å and Ba at 1.24 Å beneath it as cut"}, "method": {"name": "r²SCAN on a slab, with HSE06 for the band edges that are marked so", "program": "dft", "known_error": "In our tests on ten faces, ionisation energies were on average 0.4 eV off in HSE06 and 0.8 in r²SCAN, and up to 1.1 and 1.7 too low (MgO), and seven faces' affinities 0.3 and 0.4 eV off on average, and up to 0.9 and 1.2; the surface energy is untested."}, "notes": ["The cut isn't flat, but goes round some atoms.", "The cut breaks 29.0 Ba–F (2.60 to 3.16 Å) and 2.9 Zn–F (2.06 Å) bonds per nm², for the two new faces together.", "The slab is bare and stoichiometric. A learned potential (PET-OMat) chose its cut and starting positions, from which r²SCAN relaxed it, with its middle held. A reconstruction may have been missed.", "The remaining notes are on the crystal's structure and ground state.", "The gap of a halide in r²SCAN is typically 25 to 35% too narrow, by our tests."], "caution": "Some of these results are doubtful; see the notes after them.", "structure": {"cell": {"a": 4.122, "c": 15.965}, "sites": [["Ba", "4e", 0, 0, 0.3496], ["Zn", "2a", 0, 0, 0], ["F", "4c", 0, 0.5, 0], ["F", "4d", 0, 0.5, 0.25], ["F", "4e", 0, 0, 0.1212]], "relaxed_in": "r²SCAN", "starting_structure": "a calculated one from the Materials Project", "slab": {"atoms": 81, "thickness_A": 17.7, "surface_cell": {"a": 5.83, "b": 11.84, "gamma": 90.0}}}, "values": {"surface_energy_J_per_m2": 0.53, "ionisation_energy_eV": 7.09, "electron_affinity_eV": 1.38, "ionisation_energy_hse06_eV": 8.4, "electron_affinity_hse06_eV": 1.06, "gap_at_face_eV": 5.71, "tensile_surface_stress_averaged_over_directions_N_per_m": 0.5, "outer_atoms_move_out_from_slab_middle_A": {"F": -0.32}}, "ground_state": {"method": "r²SCAN", "program": "dft", "energy_above_hull_meV_per_atom": 4, "magnetic_order": "none"}, "notes_on_the_results": {"notes": ["Relaxing moves F atoms by up to 2.1 Å, so the values are of a face that has rearranged, and may no longer end as it was cut.", "Relaxed in a learned potential, the crystal itself gains a little by distorting, which may have lowered this surface energy by up to 0.05 J/m²."]}, "run_times": {"this_property": ["The learned potential PET-OMat, first guess at the structure, which DFT may not use (9 atoms): 11 s on 4 vCPUs (AMD EPYC).", "The learned potential PET-OMat, screening and relaxations of candidate slabs, 3 runs (at most 128 atoms): from 72 s (1 face) to 5.7 min (13 faces) on 16 vCPUs, summing to 8.8 min.", "r²SCAN relaxation in a fixed cell, 6 runs (cell with vacuum): from 32 s (54 atoms, 4 k-points, 6 steps) to 90 s (90 atoms, 4 k-points, 10 steps) on 16 vCPUs, summing to 5.7 min.", "r²SCAN single point, 9 runs (cell with vacuum): from 17 s (54 atoms, 4 k-points) to 54 s (81 atoms, 8 k-points) on 16 vCPUs (AMD EPYC), summing to 4.5 min.", "r²SCAN single point, 3 runs: from 14 s (18 atoms, 40 k-points) to 21 s (18 atoms, 63 k-points) on 4 vCPUs (AMD EPYC), summing to 55 s.", "r²SCAN single point with band energies, 3 runs (cell with vacuum): from 1.8 min (90 atoms, 9 k-points, bands at 20 k-points) to 3.2 min (81 atoms, 8 k-points, bands at 18 k-points) on 16 vCPUs (AMD EPYC), summing to 6.9 min.", "r²SCAN single point with band energies (9 atoms, 75 k-points, bands at 1 k-point): 7 s on 4 vCPUs (AMD EPYC).", "HSE06 single point with band energies (9 atoms, 75 k-points, bands at 1 k-point): 11 s on 16 vCPUs (AMD EPYC).", "HSE06 single point, 3 runs (cell with vacuum): from 27 min (72 atoms, 3 k-points) to 1.9 h (54 atoms, 6 k-points) on 16 vCPUs (AMD EPYC), summing to 3.5 h.", "Together these used 64 vCPU-hours.", "These runs were for 3 cuts of its faces together."]}}